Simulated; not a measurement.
{"formula": "CrSbS2", "space_group": "Pc", "property": "orbital make-up of the electronic states", "method": {"name": "r²SCAN+rVV10, with Löwdin's projections of the states", "program": "our DFT code", "known_error": "In our tests on 61 crystals, our DFT code and VASP agreed within 0.05 eV on a centre and 1 point on a share nine times in ten, but another choice of orbitals often changes a share by 10 to 60% of itself, and typically moves a centre by 0.1 eV, or by 0.3 for an early metal's d and 0.7 for a metal's p."}, "notes": ["Our DFT code projects the states on free atoms' orbitals, made orthogonal by Löwdin's method, and our own script averages over energy, so counts and shares are approximate.", "A shell's centre is the mean energy of the middle 80% of its filled states, over all its element's atoms, and its marks are the means around their 10% and 90% points. Its count includes its share of the bonds, so a formally empty shell has one too.", "Energies are from the Fermi level, and states are counted down to −17 eV. A shell may have gaps between its marks, so its centre is a mean and needn't be a level. Weight in a distant band can pull a mark far out, and the centre too.", "Densities of states are of both spins, and are converged to about 5%, except beside narrow peaks and in dips. Those at the Fermi level are averaged over about 0.1 eV, so beside a steep edge they take in its tail.", "The rest of the states lies in shells that aren't named, such as most elements' outer s, or in no orbital, as between the atoms. Most metals' empty p shells aren't projected on, so their neighbours' counts and shares take in part of that weight.", "These states are calculated without spin–orbit coupling, which would split Sb 5p.", "The remaining notes are on the crystal's structure and ground state.", "Without a U, r²SCAN+rVV10 can turn an insulating sulfide or selenide with moments into a metal, as r²SCAN did GaV₄S₈ in our tests, though most such metals had no gap in HSE06 either.", "r²SCAN+rVV10 can give a metal moments that are too large, or that the real one lacks, and can choose the wrong order."], "caution": "The crystal's structure or ground state is in some doubt; see the notes after the results.", "structure": {"cell": {"a": 7.951, "b": 3.349, "c": 6.096, "beta": 96.03}, "sites": [["Cr", "2a", 0, 0.2409, 0], ["Sb", "2a", 0.4933, 0.4337, 0.7449], ["S", "2a", 0.1681, 0.2677, 0.6961], ["S", "2a", 0.8335, 0.267, 0.3037]], "relaxed_in": "r²SCAN+rVV10", "starting_structure": "a calculated one from the Alexandria database"}, "values": {"filled_shells": {"Cr 3d": {"electrons_per_atom": 4.7, "centre_eV": -2.83, "lower_mark_eV": -6.3, "upper_mark_eV": -1.2}, "Sb 5s": {"electrons_per_atom": 1.8, "centre_eV": -8.97, "lower_mark_eV": -11.8, "upper_mark_eV": -3.1}, "Sb 5p": {"electrons_per_atom": 2.8, "centre_eV": -3.45, "lower_mark_eV": null, "upper_mark_eV": -0.8}, "S 3p": {"electrons_per_atom": 4.6, "centre_eV": -3.75, "lower_mark_eV": -6.0, "upper_mark_eV": -1.4}}, "states_at_the_fermi_level_per_eV_per_atom": 0.16, "mean_states_per_eV_per_atom_in_ranges_from_the_fermi_level": {"−1.5 to 0 eV": 0.45, "−0.3 to 0 eV": 0.099, "0 to 0.3 eV": 0.17, "0 to 1.5 eV": 0.35}, "shares_at_the_fermi_level_percent": {"Sb 5p": 68, "Cr 3d": 10, "S 3p": 9, "Sb 5s": 8, "the rest": 5}, "states_at_the_fermi_level_per_eV_per_atom_of_its_element": {"Cr 3d": 0.065, "Sb 5s": 0.05, "Sb 5p": 0.43, "S 3p": 0.029}}, "ground_state": {"method": "r²SCAN+rVV10", "program": "our DFT code", "energy_above_hull_meV_per_atom": 40, "magnetic_order": "antiferromagnetic"}, "notes_on_the_results": {"notes": ["Part of Sb 5p lies far down, among the s bands, which pull its lower mark down to −8.9 eV, so that isn't given as a value.", "Within 1.5 eV of the Fermi level the density of states, per eV and atom and averaged over about 0.1 eV, is highest (1.00) at −1.35 eV. Within 1.5 eV of the Fermi level it is lowest (0.087) at −0.20 eV.", "The remaining notes are on the crystal's structure and ground state.", "The crystal's relaxation began in space group P3m1 with 4 atoms in the primitive cell, and didn't keep that symmetry.", "The pattern of the opposed spins is in doubt, since the order that was lowest in rougher runs seems to lack a change of structure by which the ground state gained.", "Against the structure on which the magnetic orders were first compared, the lowest one's relaxation strains the crystal by up to 6.3% and shifts atoms by up to 2.40 Å."]}, "run_times": {"this_property": ["Our DFT code, r²SCAN+rVV10 single point with density of states (16 atoms, 6×6×6 k-mesh, 11×11×11 k-mesh for the density of states, spin-polarised): 96 s on 16 vCPUs (AMD EPYC)."]}}